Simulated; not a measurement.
{"material": "amorphous SiO₂/largely crystalline HfO₂ with an oxide layer of 50% Ra and 50% Yb", "family": "dipole layers between amorphous silica and largely crystalline hafnia", "design": {"dopant": "Yb", "codopant": "Ra", "share": 50}, "added_cations_1e14_per_cm2": {"Ra": 3.63, "Yb": 3.63}, "method": "Learned potentials made this structure. NEP89 quenched the two films, and PET-MAD relaxed them, and then, with every mass set to 25 u, melted the middle of the stack at 5000 K, held it at 3200 K for 4.5 ps, cooled it to 1400 K in 9 ps and then to 100 K, and relaxed it. r²SCAN in VASP at 420 eV (PAW, Γ point, dipole correction) then relaxed it for up to 12 steps, towards 0.12 eV/Å. Atoms tagged 0 stayed where the potentials put them, and those tagged 2 moved as one body. A threshold shift is the vacuum step of a blank, which is the same stack with a layer of HfO₂, less this stack's. The learned potential is poor for open 4f shells, so it melted Lu in place of Yb, and only the DFT relaxation tells the two apart. There Yb is trivalent, with its 4f electrons held in the core, so their levels are left out of the gap. Our DFT code has no PAW file of Eu, Gd or Yb with 4f in the core, so VASP calculated these cells. The undoped ones are our DFT code's.", "check_against_measurements": "This method missed its check: for six elements, differences between mean shifts were 0.32 V off, where 0.25 was allowed and predicting no change gives 0.44. That supports a large change's direction, and not its size. The other quantities are unchecked. No measured shift was compared for Ra. No measured shift was compared for Yb.", "limits": "There is no silicon channel, gate metal or fixed charge, and the layer was put at the interface by hand. The potentials have no explicit long-range electrostatics. PET-MAD's energies favour large dipoles more than r²SCAN's do, so it probably exaggerates differences between layers. The slab's free faces can set its gap. The melt's height is fixed by an assumed volume for each oxide, which the added thickness mostly repeats.", "note": "This is one small glass. Its step scatters from glass to glass by 0.6 to 1.2 V, depending on the layer, so only the mean of many is a prediction. A state's shares are of its weight inside VASP's PAW spheres, and another division would give other shares.", "zero_of_the_shifts": "The blank only adds HfO₂ to HfO₂, which should shift nothing, yet its vacuum step lies 0.26 ± 0.05 V from that of the stack with no layer, for an unknown cause. So the zero of these shifts is unsure by about that much, and those from the blank were mostly more negative than the measured ones.", "threshold_shift_of_all_cells_V": {"mean": -0.791, "standard_error": 0.085, "cells": 128, "mean_from_the_stack_with_no_layer": -0.526}, "r2SCAN": {"vacuum_step_hafnia_less_silica_eV": 0.955, "slab_gap_eV": 3.037, "highest_filled_state_shares": {"Si": 0.0, "O": 0.89, "Hf": 0.04, "Yb": 0.05, "Ra": 0.01}, "lowest_empty_state_shares": {"Si": 0.23, "O": 0.44, "Hf": 0.01, "Yb": 0.3, "Ra": 0.01}, "threshold_shift_V": -2.221, "largest_force_left_eV_per_angstrom": 0.187, "dopants": {"Ra": {"effective_coordination_number": 6.28, "oxygen_bond_angstrom": 2.833, "share_of_its_oxygens_on_Si": 0.27, "share_of_its_oxygens_on_Hf": 0.77}, "Yb": {"effective_coordination_number": 4.45, "oxygen_bond_angstrom": 2.153, "share_of_its_oxygens_on_Si": 0.67, "share_of_its_oxygens_on_Hf": 0.33}}, "Si_O_Si_bridges": 42, "oxygens_on_one_Si": 12, "O_O_bonds": 0}, "structure_from_the_learned_potentials": {"cell_angstrom": [10.5, 10.5, 30.0], "elements": "Si O Si O O O O O O Si O O Si O O O Si O O O Si O O O Si O O O O O Si O Si Si Si Si Si Si O O O O O Si Si O O O Si O O Si O Si Si O O Si O Si O O O O Si O O O O O Si O O O O Hf O O O O Hf O O Hf O Hf Hf O O O O O Hf O Hf O Hf O Hf Hf Hf O Hf O Hf O Hf O Hf O O Hf O O Hf O Hf O O O O O O Hf Hf Hf Hf O O O O Hf O O O O O O O O O Hf O O Yb O O Yb Ra O Ra O Ra Yb Ra O Yb O O O O O", "tags": "110101100111101110000000111110101111000111001001001010011001101110010001122221121222121211112112111212122211222112112211121112211222222211112212111111111111111111", "positions_angstrom": [[6.945, 0.449, 13.258], [8.172, 1.443, 12.904], [9.562, 9.841, 6.711], [7.725, 6.802, 13.352], [8.583, 8.67, 6.103], [1.904, 1.27, 12.164], [2.571, 7.808, 14.2], [3.155, 3.699, 8.266], [9.185, 4.072, 6.006], [1.235, 1.043, 13.627], [6.046, 0.291, 11.903], [10.029, 1.27, 11.019], [7.131, 7.704, 9.973], [2.905, 9.26, 7.999], [3.996, 10.28, 10.258], [5.523, 3.452, 9.962], [2.725, 9.533, 9.577], [1.441, 1.63, 7.702], [7.373, 2.01, 6.186], [2.531, 6.176, 7.716], [7.741, 3.559, 6.637], [5.068, 5.57, 7.996], [2.299, 7.861, 5.775], [6.284, 1.317, 8.457], [1.114, 1.302, 10.743], [1.441, 2.715, 10.005], [1.161, 6.078, 11.257], [2.142, 0.184, 14.664], [5.803, 8.483, 10.513], [8.574, 0.166, 7.728], [8.35, 8.231, 12.766], [7.752, 3.458, 8.293], [3.946, 7.692, 13.405], [6.741, 2.661, 9.304], [5.047, 9.671, 11.317], [8.853, 2.154, 11.638], [7.122, 0.737, 7.201], [2.515, 6.272, 6.098], [0.587, 4.054, 7.722], [2.573, 8.097, 10.337], [6.217, 1.071, 14.534], [3.532, 5.594, 10.117], [2.121, 0.061, 5.798], [1.067, 1.28, 6.133], [6.446, 6.051, 14.163], [4.037, 5.784, 5.621], [10.129, 0.573, 5.798], [1.451, 10.461, 9.914], [3.575, 5.255, 8.55], [0.416, 9.106, 7.223], [6.112, 4.755, 13.24], [7.108, 8.424, 6.802], [5.258, 7.179, 14.182], [5.492, 5.781, 6.435], [1.964, 9.177, 6.673], [8.29, 8.192, 11.113], [3.923, 7.189, 17.012], [1.657, 3.068, 8.438], [7.347, 8.009, 8.361], [10.035, 3.607, 13.926], [7.007, 6.142, 10.321], [6.373, 9.893, 6.642], [3.697, 6.551, 12.234], [4.29, 9.076, 12.635], [2.602, 6.644, 10.999], [0.985, 2.749, 5.424], [1.237, 5.369, 5.55], [7.747, 2.405, 10.552], [6.233, 7.219, 6.169], [6.572, 4.59, 6.109], [0.334, 4.105, 6.121], [9.935, 7.927, 13.054], [0.619, 9.559, 20.797], [2.37, 8.166, 22.756], [0.607, 3.233, 24.571], [4.119, 7.053, 23.042], [5.865, 5.646, 22.557], [0.811, 4.431, 20.261], [4.066, 1.55, 20.958], [7.623, 0.426, 24.508], [5.782, 0.055, 20.345], [4.115, 3.237, 24.569], [0.614, 0.424, 24.514], [4.113, 1.802, 23.044], [7.632, 9.457, 13.517], [0.619, 7.05, 23.049], [9.502, 5.662, 20.386], [7.611, 3.236, 24.567], [3.227, 4.582, 18.558], [6.015, 4.124, 19.093], [0.598, 1.553, 20.895], [8.918, 4.018, 19.426], [9.362, 4.386, 24.144], [9.692, 9.505, 18.652], [5.77, 5.621, 20.478], [2.358, 0.389, 22.559], [9.276, 0.091, 20.413], [0.127, 5.111, 13.925], [7.499, 2.625, 18.998], [2.361, 4.385, 24.144], [2.371, 0.243, 20.431], [5.863, 2.917, 22.749], [0.856, 8.861, 14.366], [4.112, 5.677, 24.51], [0.609, 1.799, 23.042], [4.126, 8.485, 24.571], [0.663, 8.273, 19.28], [7.64, 6.416, 20.839], [5.864, 4.387, 24.138], [7.619, 8.486, 24.569], [5.87, 8.169, 22.747], [4.015, 8.093, 18.836], [0.634, 6.884, 20.95], [9.362, 5.646, 22.563], [2.489, 5.554, 20.412], [0.127, 8.414, 16.0], [9.372, 9.638, 24.14], [9.373, 8.167, 22.756], [5.704, 6.723, 18.808], [2.191, 6.92, 18.951], [9.323, 1.518, 18.944], [0.624, 8.482, 24.576], [4.13, 6.876, 20.813], [4.146, 2.937, 19.429], [0.446, 2.786, 19.204], [7.614, 1.802, 23.038], [5.872, 9.635, 24.139], [9.81, 6.722, 18.703], [4.062, 9.523, 20.578], [5.867, 0.393, 22.557], [7.61, 5.678, 24.516], [7.619, 7.052, 23.043], [4.116, 0.426, 24.512], [2.36, 2.914, 22.759], [9.368, 0.392, 22.553], [2.356, 5.641, 22.561], [7.517, 2.318, 17.055], [5.633, 1.572, 18.943], [2.286, 9.481, 18.715], [7.529, 9.551, 20.281], [0.613, 5.674, 24.521], [2.371, 9.635, 24.144], [7.555, 1.59, 20.842], [9.361, 2.92, 22.751], [5.501, 5.06, 11.207], [0.74, 2.515, 14.152], [6.66, 5.545, 15.675], [4.921, 5.342, 17.245], [4.209, 0.627, 16.481], [4.117, 4.291, 20.908], [1.139, 5.594, 16.671], [10.461, 0.041, 13.604], [9.747, 1.058, 16.387], [6.66, 3.157, 15.337], [7.688, 8.125, 17.738], [9.504, 3.563, 12.28], [9.889, 5.884, 12.184], [8.823, 3.363, 14.888], [0.529, 3.115, 17.292], [5.389, 9.51, 18.353], [2.402, 1.84, 19.009], [4.825, 3.335, 16.373]]}, "structure_after_r2SCAN": {"cell_angstrom": [10.5, 10.5, 30.0], "elements": "Si O Si O O O O O O Si O O Si O O O Si O O O Si O O O Si O O O O O Si O Si Si Si Si Si Si O O O O O Si Si O O O Si O O Si O Si Si O O Si O Si O O O O Si O O O O O Si O O O O Hf O O O O Hf O O Hf O Hf Hf O O O O O Hf O Hf O Hf O Hf Hf Hf O Hf O Hf O Hf O Hf O O Hf O O Hf O Hf O O O O O O Hf Hf Hf Hf O O O O Hf O O O O O O O O O Hf O O Yb O O Yb Ra O Ra O Ra Yb Ra O Yb O O O O O", "tags": "110101100111101110000000111110101111000111001001001010011001101110010001122221121222121211112112111212122211222112112211121112211222222211112212111111111111111111", "positions_angstrom": [[6.92, 0.452, 13.269], [8.159, 1.399, 12.855], [9.562, 9.841, 6.711], [7.741, 6.786, 13.309], [8.583, 8.67, 6.103], [1.897, 1.282, 12.148], [2.541, 7.752, 14.167], [3.155, 3.699, 8.266], [9.185, 4.072, 6.006], [1.228, 1.028, 13.621], [5.992, 0.324, 11.917], [10.004, 1.311, 10.961], [7.107, 7.723, 9.985], [2.905, 9.26, 7.999], [3.966, 10.289, 10.257], [5.486, 3.473, 9.907], [2.703, 9.531, 9.588], [1.441, 1.63, 7.702], [7.373, 2.01, 6.186], [2.531, 6.176, 7.716], [7.741, 3.559, 6.637], [5.068, 5.57, 7.996], [2.299, 7.861, 5.775], [6.284, 1.317, 8.457], [1.096, 1.306, 10.744], [1.45, 2.717, 9.994], [1.138, 6.063, 11.27], [2.13, 0.162, 14.649], [5.785, 8.531, 10.483], [8.574, 0.166, 7.728], [8.35, 8.239, 12.744], [7.752, 3.458, 8.293], [3.934, 7.668, 13.404], [6.725, 2.672, 9.311], [5.02, 9.691, 11.327], [8.84, 2.173, 11.645], [7.122, 0.737, 7.201], [2.515, 6.272, 6.098], [0.587, 4.054, 7.722], [2.539, 8.086, 10.323], [6.23, 1.072, 14.557], [3.496, 5.592, 10.102], [2.121, 0.061, 5.798], [1.067, 1.28, 6.133], [6.466, 6.034, 14.141], [4.037, 5.784, 5.621], [10.129, 0.573, 5.798], [1.426, 10.467, 9.894], [3.575, 5.255, 8.55], [0.416, 9.106, 7.223], [6.12, 4.753, 13.199], [7.108, 8.424, 6.802], [5.269, 7.156, 14.134], [5.492, 5.781, 6.435], [1.964, 9.177, 6.673], [8.272, 8.214, 11.086], [3.93, 7.231, 17.012], [1.657, 3.068, 8.438], [7.347, 8.009, 8.361], [10.032, 3.568, 13.985], [6.926, 6.168, 10.328], [6.373, 9.893, 6.642], [3.702, 6.532, 12.207], [4.26, 9.045, 12.609], [2.574, 6.637, 11.006], [0.985, 2.749, 5.424], [1.237, 5.369, 5.55], [7.724, 2.471, 10.564], [6.233, 7.219, 6.169], [6.572, 4.59, 6.109], [0.334, 4.105, 6.121], [9.93, 7.931, 13.038], [0.692, 9.644, 20.817], [2.424, 8.227, 22.748], [0.662, 3.294, 24.563], [4.173, 7.113, 23.035], [5.919, 5.707, 22.549], [0.885, 4.535, 20.204], [4.125, 1.615, 20.968], [7.678, 0.487, 24.5], [5.81, 0.116, 20.341], [4.169, 3.298, 24.562], [0.668, 0.484, 24.506], [4.167, 1.862, 23.037], [7.578, 9.437, 13.478], [0.673, 7.11, 23.042], [9.574, 5.727, 20.379], [7.665, 3.296, 24.559], [3.327, 4.691, 18.6], [6.098, 4.192, 19.131], [0.65, 1.636, 20.887], [8.991, 4.06, 19.458], [9.416, 4.446, 24.136], [9.771, 9.586, 18.693], [5.83, 5.701, 20.486], [2.412, 0.45, 22.552], [9.334, 0.17, 20.419], [0.096, 5.083, 14.013], [7.554, 2.676, 19.027], [2.415, 4.445, 24.137], [2.417, 0.328, 20.434], [5.917, 2.978, 22.742], [0.865, 8.88, 14.339], [4.166, 5.737, 24.503], [0.663, 1.86, 23.034], [4.18, 8.545, 24.563], [0.726, 8.355, 19.32], [7.7, 6.472, 20.814], [5.918, 4.447, 24.131], [7.673, 8.546, 24.561], [5.924, 8.23, 22.74], [4.065, 8.152, 18.848], [0.682, 6.957, 20.967], [9.416, 5.706, 22.556], [2.553, 5.628, 20.428], [0.114, 8.521, 15.969], [9.426, 9.698, 24.132], [9.427, 8.228, 22.748], [5.706, 6.79, 18.82], [2.26, 7.024, 19.005], [9.367, 1.584, 18.952], [0.678, 8.543, 24.569], [4.188, 6.943, 20.833], [4.216, 3.018, 19.47], [0.456, 2.875, 19.202], [7.669, 1.862, 23.03], [5.926, 9.695, 24.132], [9.901, 6.8, 18.732], [4.082, 9.594, 20.585], [5.921, 0.453, 22.549], [7.664, 5.739, 24.508], [7.673, 7.113, 23.036], [4.17, 0.487, 24.505], [2.414, 2.974, 22.751], [9.422, 0.453, 22.545], [2.41, 5.702, 22.553], [7.536, 2.315, 17.098], [5.68, 1.648, 18.975], [2.335, 9.579, 18.704], [7.578, 9.656, 20.278], [0.667, 5.735, 24.513], [2.425, 9.696, 24.137], [7.61, 1.668, 20.851], [9.416, 2.98, 22.743], [5.452, 5.048, 11.22], [0.749, 2.495, 14.15], [6.709, 5.549, 15.645], [4.975, 5.414, 17.28], [4.066, 0.74, 16.672], [4.175, 4.365, 20.936], [1.298, 5.715, 16.761], [10.458, 0.028, 13.529], [9.756, 1.011, 16.441], [6.664, 3.126, 15.417], [7.739, 8.207, 17.874], [9.51, 3.554, 12.306], [9.884, 5.853, 12.28], [8.782, 3.254, 14.863], [0.586, 3.169, 17.308], [5.42, 9.576, 18.411], [2.48, 1.94, 19.034], [4.86, 3.43, 16.4]]}, "run_times": ["melt and quench of 2 cells with the learned potential PET-MAD, 64 runs (162 atoms): 2,057 to 6,083 s each on 4 vCPUs (AMD EPYC, Intel Xeon).", "r²SCAN relaxation in VASP, 128 runs (162 atoms): 1,213 to 7,098 s each on 16 vCPUs (AMD EPYC, Intel Xeon).", "HSE06 single point in VASP, 4 runs (162 atoms): 1,849 to 2,240 s each on 16 vCPUs (AMD EPYC, Intel Xeon)."]}